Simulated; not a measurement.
{"formula": "Rb2NaCoH6", "space_group": "Fm-3m", "property": "spin–orbit splittings at the band edges", "method": {"name": "r²SCAN with spin–orbit coupling", "program": "dft", "known_error": "In our tests on 11 semiconductors with no atom heavier than tellurium, r²SCAN's split-off energies were typically 5% under the measured ones (in Carrier and Wei, arXiv:cond-mat/0403409), while its gaps are usually too narrow, and its spin splittings have had only one test against measurement (Sakano et al., arXiv:1205.3005)."}, "notes": ["The bands, and so the gap, were made self-consistent with spin–orbit coupling, with no atom moved.", "The crystal has an inversion, which with time reversal keeps every level twofold, so no band's spins are split.", "The remaining notes are on the crystal's structure and ground state.", "The gap in r²SCAN is typically 20 to 30% too narrow, by our tests."], "values": {"r²SCAN_gap_without_the_coupling_eV": 1.88, "r²SCAN_gap_with_the_coupling_eV": 1.82, "valence_top_at": "Γ", "conduction_bottom_at": "X", "valence_split_off_energy_eV": 0.095, "valence_spin_splitting_meV": 0, "valence_spin_splitting_coefficient_α_eV_Å": 0, "conduction_spin_splitting_meV": 0, "conduction_spin_splitting_coefficient_α_eV_Å": 0}, "structure": {"cell": {"a": 8.12}, "sites": [["Rb", "8c", 0.25, 0.25, 0.25], ["Na", "4a", 0, 0, 0], ["Co", "4b", 0.5, 0.5, 0.5], ["H", "24e", 0.3055, 0, 0]], "relaxed_in": "r²SCAN", "starting_structure": "a calculated one from the Alexandria database"}, "ground_state": {"method": "r²SCAN", "program": "dft", "energy_above_hull_meV_per_atom": 23, "magnetic_order": "none"}, "notes_on_the_results": {"notes": ["Without the coupling, the valence edge at Γ is a threefold level. With it, the edge there is twofold, counting spins, and a fourfold level lies 95 meV lower, which is the split-off energy. The coupling has the reverse of its sign in p orbitals, so papers often give this energy a minus sign.", "Without the coupling, the conduction edge isn't a threefold level that lies clear of the other bands, so it gets no split-off energy."]}, "run_times": {"this_property": ["r²SCAN+SOC single point with band energies (10 atoms, 4×4×4 k-mesh, with a search for the band edges over many further k-points): 6 s on 16 vCPUs (Intel Xeon)."]}}